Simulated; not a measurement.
{"formula": "SrMg10Ag2", "space_group": "Fmmm", "property": "relaxed structure and formation energy", "method": {"name": "r²SCAN", "program": "dft", "known_error": "On alloys and other crystals with few anions or none in our tests, it missed measured formation enthalpies by 0.05 eV per atom and volumes by 1.5% on average. Its competing phases and elements may have used any of our builds. Put on one zero, their energies agreed within 0.13 meV per atom in nine of ten, but about one magnetic run in fifty ended in another state."}, "notes": ["A learned potential took the relaxation's first steps, and DFT finished it. No distortion of lower symmetry was looked for, except any that an order of spins or orbitals brings, so the crystal may be unstable against one.", "The hull is built from a list of measured and predicted phases of these elements, in the same method. Most of those were relaxed by a learned potential and then loosely by DFT, which in a few left the potential's cell as it was.", "In our tests the cohesive energies of 22 transition metals missed by 0.4 eV per atom on average, and a compound carries its elements' errors in proportion.", "The states at the Fermi level are averaged over about 0.1 eV.", "A label such as Mg1 counts that element's sites, in the structure's order.", "The formation energy is relative to fcc Sr (ferromagnetic in r²SCAN, unlike the real metal; the moments lower that metal by about 8 meV per Sr atom), hcp Mg and fcc Ag.", "Our list of phases has no other structure of this formula, so none was compared."], "values": {"formation_energy_eV_per_atom": -0.093, "energy_above_hull_meV_per_atom": 23, "cohesive_energy_eV_per_atom": 1.99, "band_gap_eV": 0.0, "states_at_fermi_level_per_eV_per_atom": 0.6, "unenhanced_sommerfeld_coefficient_mJ_per_K2_per_mol_of_atoms": 1.41, "density_g_per_cm3": 3.01, "volume_Å3_per_atom": 23.19, "magnetic_order": "none", "dimensions_of_bonding": 3, "is_polar": false, "nearest_neighbours_Å": {"Mg–Ag": 2.87, "Mg–Mg": 2.88, "Sr–Mg": 3.59}, "neighbours": {"Sr": "16 Mg (4 at 3.59, 8 at 3.66 and 4 at 3.88 Å) and 4 Ag at 3.91 Å", "Mg1": "10 Mg (2 at 2.88, 4 at 3.03 and 4 at 3.21 Å) and 2 Sr at 3.88 Å [icosahedron]", "Mg2": "2 Ag at 2.87 Å, 8 Mg at 3.03 to 3.38 Å and 2 Sr at 3.66 Å [distorted icosahedron]", "Mg3": "2 Ag at 3.01 Å, 11 Mg at 3.06 to 3.69 Å and 1 Sr at 3.59 Å", "Ag": "8 Mg (4 at 2.87 and 4 at 3.01 Å), 2 Ag at 2.88 Å and 2 Sr at 3.91 Å [icosahedron]"}, "lowest_mixture_of_other_formulas": [{"formula": "SrMg9Ag2", "space_group": "I4_1/amd", "share_of_atoms": 0.79, "formation_energy_eV_per_atom": -0.124, "structure_is_from": "Alexandria"}, {"formula": "Sr2Mg17", "space_group": "P6_3/mmc", "share_of_atoms": 0.105, "formation_energy_eV_per_atom": -0.053, "structure_is_from": "the Materials Project"}, {"formula": "Mg26Ag7", "space_group": "Fm-3", "share_of_atoms": 0.105, "formation_energy_eV_per_atom": -0.117, "structure_is_from": "the Materials Project"}], "energy_above_that_mixture_meV_per_atom": 23}, "structure": {"cell": {"a": 5.764, "b": 14.523, "c": 14.405}, "sites": [["Sr", "4a", 0, 0, 0], ["Mg", "8d", 0.25, 0, 0.25], ["Mg", "16m", 0, 0.1144, 0.3947], ["Mg", "16m", 0, 0.181, 0.1697], ["Ag", "8e", 0.25, 0.25, 0]], "relaxed_in": "r²SCAN", "before_relaxation": {"source": "a calculated one from the Alexandria database", "space_group": "Fmmm", "cell": {"a": 5.761, "b": 14.563, "c": 14.573}, "sites": [["Sr", "4a", 0, 0, 0], ["Mg", "8d", 0.25, 0, 0.25], ["Mg", "16m", 0, 0.113, 0.3953], ["Mg", "16m", 0, 0.1812, 0.169], ["Ag", "8e", 0.25, 0.25, 0]]}}, "notes_on_the_results": {"notes": ["The relaxed crystal is itself among the listed phases, one from Alexandria.", "No moments survive from a start with parallel spins."]}, "run_times": {"relaxation_and_ground_state": ["The learned potential PET-MAD, first guess at the structure, which DFT may not use (13 atoms): 12 s on 4 vCPUs (Intel Xeon).", "r²SCAN single point, 3 runs (13 atoms): from 15 s (108 k-points, light settings) to 32 s (32 k-points, spin-polarised) on 4 vCPUs (AMD EPYC), summing to 77 s.", "r²SCAN single point (13 atoms, 320 k-points): 10 s on 16 vCPUs (AMD EPYC).", "r²SCAN relaxation, 2 runs (13 atoms): 10 s (160 k-points, 5 steps) and 14 s (320 k-points, 4 steps) on 16 vCPUs (AMD EPYC).", "r²SCAN single point with band energies (13 atoms, 160 k-points, bands at 136 k-points): 16 s on 16 vCPUs (AMD EPYC).", "Together these used 19 vCPU-minutes."]}}